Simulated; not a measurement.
{"formula": "NaCuAsO4", "space_group": "P2_1/c", "property": "magnetic ordering temperature, exchange couplings and magnons", "method": {"name": "r²SCAN+U (U = 3 eV on Cu) fit to collinear orders' energies, with a classical Monte Carlo", "program": "The DFT code and UppASD 6.0.2", "known_error": "Our tests had too few crystals with such spins to give its error."}, "notes": ["These values belong to the calculated collinear order, which may well not be the real one, and another order would have others.", "The couplings are from the energies of collinear orders, with the relaxed crystal held. 22 runs were made, in cells of up to 112 atoms. The k-meshes have 8 to 16 points.", "Without a U, this fit gave KCuF₃ five times its measured temperature, so with spins on Cu its temperatures may be far too high.", "The model leaves out anisotropy, which can hold a collinear order against a small gain.", "The Curie–Weiss temperature is much rougher than an ordering temperature, and can have the wrong sign where couplings compete.", "A coupling's neighbours are the number of such pairs that an atom of its first site has, on average.", "With the same couplings, quantum spins S would have mean-field and Curie–Weiss temperatures (S + 1)/S times as large as these classical ones.", "With a U the couplings and magnons may still be too strong. Classical spins order too low, which can hide that in the temperature.", "An element's sites are numbered as they come in the structure.", "The remaining notes are on the crystal's structure and ground state.", "In our tests on ten oxides and oxychlorides of divalent Cu, the gap in r²SCAN with a U missed measured ones by 0.4 eV on average, and was from 1.0 too narrow to 0.4 too wide.", "r²SCAN+U can choose the wrong magnetic order, or give one to a crystal that really has none."], "caution": "Some of these results are doubtful; see the notes after them.", "values": {"curie_temperature_K": null, "mean_field_temperature_K": null, "curie_weiss_temperature_K": -33, "model_keeps_the_order": false, "magnon_bandwidth_meV": null, "mean_spins_with_what_they_induce_μB": {"Cu1": 1.0, "Cu2": 1.0}, "chief_couplings": [{"pair": "Cu1–Cu1", "distance_Å": 3.12, "neighbours": 1, "spins": "parallel", "J_meV": -1.92}, {"pair": "Cu1–Cu1", "distance_Å": 4.92, "neighbours": 1, "spins": "parallel", "J_meV": 0.11}, {"pair": "Cu1–Cu1", "distance_Å": 5.93, "neighbours": 2, "spins": "parallel", "J_meV": 0.28}, {"pair": "Cu1–Cu1", "distance_Å": 5.98, "neighbours": 2, "spins": "parallel", "J_meV": -0.15}, {"pair": "Cu1–Cu2", "distance_Å": 3.56, "neighbours": 1, "spins": "opposed", "J_meV": -0.05}, {"pair": "Cu1–Cu2", "distance_Å": 3.65, "neighbours": 1, "spins": "opposed", "J_meV": -3.87}, {"pair": "Cu1–Cu2", "distance_Å": 3.86, "neighbours": 1, "spins": "opposed", "J_meV": -0.05}, {"pair": "Cu1–Cu2", "distance_Å": 5.2, "neighbours": 1, "spins": "opposed", "J_meV": -1.34}, {"pair": "Cu1–Cu2", "distance_Å": 5.26, "neighbours": 1, "spins": "opposed", "J_meV": -0.69}, {"pair": "Cu1–Cu2", "distance_Å": 5.7, "neighbours": 1, "spins": "opposed", "J_meV": 0.06}, {"pair": "Cu1–Cu2", "distance_Å": 6.37, "neighbours": 1, "spins": "opposed", "J_meV": -1.85}, {"pair": "Cu2–Cu2", "distance_Å": 5.27, "neighbours": 1, "spins": "parallel", "J_meV": 0.11}, {"pair": "Cu2–Cu2", "distance_Å": 5.65, "neighbours": 2, "spins": "parallel", "J_meV": 0.14}, {"pair": "Cu2–Cu2", "distance_Å": 5.98, "neighbours": 2, "spins": "parallel", "J_meV": -0.29}, {"pair": "Cu2–Cu2", "distance_Å": 6.12, "neighbours": 2, "spins": "parallel", "J_meV": 0.23}]}, "structure": {"cell": {"a": 5.984, "b": 10.796, "c": 10.405, "beta": 91.44}, "sites": [["Na", "4e", 0.126, 0.1508, 0.3806], ["Na", "4e", 0.3696, 0.6308, 0.1196], ["Cu", "4e", 0.1498, 0.6182, 0.5114], ["Cu", "4e", 0.3722, 0.1004, 0.7794], ["As", "4e", 0.1264, 0.6206, 0.8237], ["As", "4e", 0.3742, 0.1364, 0.0919], ["O", "4e", 0.1046, 0.03, 0.6685], ["O", "4e", 0.1175, 0.7143, 0.9544], ["O", "4e", 0.1327, 0.7021, 0.6853], ["O", "4e", 0.1449, 0.0439, 0.089], ["O", "4e", 0.3458, 0.2332, 0.2155], ["O", "4e", 0.361, 0.5333, 0.842], ["O", "4e", 0.3845, 0.5545, 0.377], ["O", "4e", 0.4012, 0.2049, 0.9484]], "relaxed_in": "r²SCAN+U (U = 3 eV on Cu)", "starting_structure": "a measured one from the Crystallography Open Database"}, "ground_state": {"method": "r²SCAN+U", "program": "dft", "energy_above_hull_meV_per_atom": 0, "magnetic_order": "ferrimagnetic"}, "notes_on_the_results": {"notes": ["They are fitted to E = −Σ J e·e over pairs of unit vectors, so a positive J favours parallel spins. There are 16 couplings, out to 6.4 Å, which take in those of longer bonds. Of the couplings, 1 is too small to tell from none, and taken as none. The fit misses the energies by 0.01 meV per spin, where those energies span 8.5 meV per spin. One of the orders lies 0.70 meV per spin below the calculated order.", "All of one atom's couplings add up to: Cu1 +6.24, Cu2 +8.05 meV. In such a sum each counts as positive where it favours this order. In the model, parallel spins lie 7.8 meV per spin above this order, with the structure held.", "Cooled in UppASD, the model ends in another collinear order, 0.72 meV per spin below this order. That gain is 16.8% of the cooled state's energy. In that state the Cu1–Cu1 pairs at 3.12 Å that are parallel in this order have a mean cosine of −1.00, and the Cu1–Cu2 pairs at 5.26 Å that are opposed in this order have a mean cosine of +1.00.", "In a classical Monte Carlo (UppASD) the cooled state orders at 19 K, against 33 K in mean field. Since that state isn't the collinear order that was calculated, neither of its temperatures is given as a value.", "The remaining notes are on the crystal's structure and ground state.", "Its opposed Cu moments are equal, as in an antiferromagnet, and it counts as ferrimagnetic only because no symmetry relates their sites."]}, "run_times": {"this_property": ["r²SCAN+U single point, 22 runs (spin-polarised): from 32 s to 2.2 min (both of those: 112 atoms, 8 k-points) on 16 vCPUs, summing to 26 min.", "UppASD, classical Heisenberg Monte Carlo temperature scan with the model's ground state (8 spins and 54 couplings per cell, supercells of some thousands of spins): 22 s on 16 vCPUs (AMD EPYC).", "Together these used 7.1 vCPU-hours."]}}